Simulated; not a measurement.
{"formula": "Gd4B3C4", "space_group": "P2/m", "property": "a calculation that gave no result", "of": {"calculation": "a metal's optical spectrum", "settings": {"wavelength": 633, "thickness": 10, "windows": true}}, "method": {"name": "a metal's optical spectrum, for the crystal as relaxed in r²SCAN", "program": "dft"}, "notes": ["The remaining notes are on the crystal's structure and ground state.", "r²SCAN can choose the wrong magnetic order in a metal."], "caution": "The crystal's structure or ground state is in some doubt; see the notes after the results.", "structure": {"cell": {"a": 3.651, "b": 3.66, "c": 11.967, "beta": 97.18}, "sites": [["Gd", "2m", 0.2384, 0, 0.3466], ["Gd", "2n", 0.3522, 0.5, 0.8648], ["B", "1a", 0, 0, 0], ["B", "2n", 0.1788, 0.5, 0.5492], ["C", "2m", 0.1349, 0, 0.1208], ["C", "2n", 0.2676, 0.5, 0.6718]], "relaxed_in": "r²SCAN", "starting_structure": "a measured one from the Crystallography Open Database"}, "ground_state": {"method": "r²SCAN", "program": "dft", "energy_above_hull_meV_per_atom": 5, "magnetic_order": "antiferromagnetic", "kind_of_order_is_decided_in_this_method": false}, "notes_on_the_results": {"notes": ["It was stopped before it finished.", "The remaining notes are on the crystal's structure and ground state.", "The crystal's relaxation began in space group P-1 with 11 atoms in the primitive cell, and ended within 0.03 Å of the higher symmetry of space group P2/m.", "The magnetic order is undecided, since the lowest states are too close to rank with confidence."]}, "run_times": {"this_calculation": ["r²SCAN single point with independent-particle optics, unfinished (22 atoms, 280 k-points, 194 empty bands, spin-polarised): 13 h on 16 vCPUs (AMD EPYC)."]}}